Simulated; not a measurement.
{"formula": "Ba2Mg2MnF10", "space_group": "C2/m", "property": "refractive index and optical absorption", "method": {"name": "r²SCAN+U by independent particles, moved to HSE06's gap, without excitons, local fields, phonons or spin–orbit coupling", "program": "dft", "known_error": "We have no test on magnets, and in our tests on 54 other crystals with direct gaps over 1.2 eV, it missed the refractive index measured below the gap by 3% on average."}, "notes": ["In a magnet one shift for all transitions is crude, and those within an ion's own shell, which colour many such crystals, are missing.", "The onsets share the error of HSE06's gap. We have no test on such salts of divalent manganese, and in our tests on ten ionic halides without moments, to which it gave 4 to 6 eV, HSE06 was 1.1 to 2.6 eV narrower than the measured band gap.", "The remaining notes are on the crystal's structure and ground state.", "In our tests on five chlorides and bromides, the gap in r²SCAN with a U was up to 1.5 eV too narrow. We have tested no fluoride, whose gap may be several eV too narrow.", "r²SCAN+U can choose the wrong magnetic order, or give one to a crystal that really has none."], "caution": "The crystal's structure or ground state is in some doubt; see the notes after the results.", "values": {"refractive_index_at_long_wavelengths": 1.5, "electronic_permittivity": 2.24, "refractive_index_at_589_nm": 1.51, "birefringence_at_long_wavelengths": 0.007, "birefringence_at_589_nm": 0.008, "abbe_number": 93, "onset_of_direct_absorption_at_1_per_μm_eV": 7.6, "onset_above_band_gap_eV": 1.83, "onset_of_direct_absorption_at_10_per_μm_eV": 9.46, "direct_absorption_at_589_nm_per_μm": 0, "efficiency_of_an_ideal_solar_cell_0.5_μm_thick_by_direct_absorption_percent": 0.0}, "structure": {"cell": {"a": 18.447, "b": 5.895, "c": 8.14, "beta": 111.19}, "sites": [["Ba", "4i", 0.1176, 0, 0.7242], ["Ba", "4i", 0.2141, 0, 0.3006], ["Mg", "4g", 0, 0.2442, 0], ["Mg", "4i", 0.3235, 0, 0.9909], ["Mn", "4i", 0.4245, 0, 0.556], ["F", "4e", 0.25, 0.25, 0], ["F", "4h", 0, 0.2617, 0.5], ["F", "4i", 0.0208, 0, 0.1757], ["F", "4i", 0.2692, 0, 0.7398], ["F", "4i", 0.363, 0, 0.2513], ["F", "4i", 0.4772, 0, 0.8289], ["F", "8j", 0.1091, 0.245, 0.0154], ["F", "8j", 0.1574, 0.2512, 0.4871]], "relaxed_in": "r²SCAN+U (U = 1.7 eV on Mn)", "starting_structure": "a calculated one from the Materials Project"}, "ground_state": {"method": "r²SCAN+U", "program": "dft", "energy_above_hull_meV_per_atom": 0, "magnetic_order": "ferromagnetic", "kind_of_order_is_decided_in_this_method": false}, "notes_on_the_results": {"notes": ["Every transition is moved up by 1.12 eV, which makes the least direct gap 5.80 eV, as in HSE06. The band gap in HSE06 is 5.77 eV, and without phonons nothing is absorbed between the two.", "The transition across r²SCAN+U's least direct gap, at Γ, is forbidden or nearly so: its Kane energy 2|p|²/m is under 0.01 eV. The first transition at that point whose mean Kane energy is 1 eV or more lies 2.68 eV higher.", "Direct absorption that is under 1 per μm, but can still matter in a thick piece, begins at the least direct gap of 5.80 eV.", "Some polarisation reaches 1 per μm at 7.49 eV, and at 7.78 eV all of them do, a spread of 0.28 eV. The first polarisation lies along b and the last along b, 0° apart.", "Up to 13 eV, the mean ε₂, smoothed by 0.1 eV, has a peak of 2.8 at 12.1 eV.", "The remaining notes are on the crystal's structure and ground state.", "The magnetic order is undecided, since the lowest states are too close to rank with confidence.", "The gap depends on the order: in r²SCAN+U and on the same k-points, another state, with opposed spins and no net moment, has a gap that is 0.21 eV wider."]}, "run_times": {"this_property": ["HSE06 single point with band energies (30 atoms, 16 k-points, bands at 4 k-points, spin-polarised): 79 s on 16 vCPUs (Intel Xeon).", "r²SCAN+U single point with independent-particle optics (30 atoms, 120 k-points, 60-point k-mesh for the optics, 249 bands, k·p interpolation between the k-points, spin-polarised): 1.8 min on 16 vCPUs (AMD EPYC).", "r²SCAN+U single point with independent-particle optics (30 atoms, 120 k-points, 1 k-point for the optics, 87 empty bands, spin-polarised): 89 s on 16 vCPUs (AMD EPYC).", "Together these used 74 vCPU-minutes."]}}